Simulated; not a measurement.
{"property": "XPS core-level shifts at a defect", "host": "hafnon, HfSiO₄", "formula": "HfSiO4", "space_group": "I4_1/amd", "defect": "a vacancy of O next to a vacancy of Si", "symbol": "v_O–v_Si(-2)", "charge": -2, "series": ["Core-level shifts of the host's atoms around native defects in hafnon, HfSiO₄"], "method": "Every value is calculated by DFT, and not measured, in the plane-wave PAW program VASP 6.6.1. The cell has 180 sites, on a lattice from r²SCAN in our DFT code, with one mean-value k-point, a cutoff of 410 eV and the PAW files Hf_sv_GW, O and Si_GW. The start is the lowest state of this charge in an earlier search of many sites, shapes and spins, in r²SCAN and HSE06. Its relaxation is in the meta-GGA r²SCAN, as a closed shell. That state's bonds, charges and core levels are used to choose at most three atoms, within 5.5 Å of the defect. On that structure, r²SCAN, the screened hybrid HSE06 and the GGA PBEsol give each one's binding energy as the difference of two total energies (ΔSCF), without and with a whole core hole. Its electron leaves the cell, the valence electrons relax, and the atoms and the other core electrons are held. The hole has no spin, and there is no spin–orbit coupling. Such an energy holds a constant of the PAW file, so only its shift is given, from a reference in the same supercell. Our own code aligns each cell with the perfect one by its far atoms' core levels, and takes out the potential of a charged defect's images, as Kumagai and Oba's point charges (Phys. Rev. B 89, 195205) in the crystal's calculated static permittivity. Bader charges are from critic2, with the smooth valence density summed in the whole density's basins, so they can differ from all-electron ones. The warm-ups start from neutral atoms' density, which in a charged cell draws a harmless warning from VASP's mixer (BRMIX).", "definitions": "A positive shift is to a higher binding energy. It's that between two peaks of one sample, with one Fermi level, in the limit of few defects. A defect that moves the Fermi level also moves all the peaks together, which isn't counted. A charged defect's own potential is counted, with no screening by free carriers or by a nearby defect of the other sign. The initial-state part is from the Kohn–Sham core level in the ground state, and the screening part is the rest, which is negative where the electrons screen the hole better than at the reference. The final state is the one that an SCF with a closed shell reached, and there are no satellites, widths or intensities. Few atoms lie beside a dilute defect, so a shift doesn't show that its peak could be seen. A small v is a vacancy.", "lab_check": "This method missed its lab check, whose mark was a mean miss of 25%. On 36 shifts of a host's atom with one or two known bonds changed, r²SCAN's mean miss was 0.63 eV, or 56% of the measured shifts' mean size (59% in HSE06 and 52% in PBEsol). Of the 34 that were measured at 0.3 eV or more, it gave 33 the right sign and 1 almost no shift, but it gave the smaller shift of Si–H in silicon the wrong sign. All are lines of O, C, Si, Ge or As, so no metal's line was checked, and none was measured at a lone defect in a bulk crystal. They are of the same bond at a surface, at an interface or in a film, where its strain, screening and charge differ. Our shift was too large in 13 of the 14 where our defect was charged (mostly O–H), and too small in 15 of the 22 where it was neutral. On 6 shifts between two forms of a guest, mostly in heavily doped or implanted samples, r²SCAN's mean miss was 2.55 eV (89%), with every sign right. Most of that miss is from two shifts in SiO₂ between forms of opposite charge, which it made about 2.5 times too large.", "known_error": "In our tests in r²SCAN, a cell about twice as large moved 35 shifts at 16 charged defects by a mean 0.02 eV (1.5% of their mean size) and at most 0.08, and 12 shifts at 6 neutral ones by a mean 0.04 eV (6%) and at most 0.15, at a deep defect in silicon. A cutoff of 600 eV with harder PAW files for the light elements moved 20 shifts by a mean 0.01 eV (0.7%). Like atoms' core levels in the perfect cells differ by up to 0.04 eV, and mostly by under 0.01, so a shift of under 0.1 eV means little. Searching 61 defects again, with three times the random moves, found a lower state at 7 of their 183 stable charges (4%).", "notes": ["In our tests on a few gas molecules, this PAW file for Hf, with its frozen core, made Hf 4f shifts from the HfO₂ molecule's line about 0.3 eV (19%) larger than all-electron ΔSCF's in PySCF."], "lines": [{"line": "O 1s", "atom": "O3", "which": "the O whose bonds the defect changes most, or one of several such, which is on or near a site of its own, 1.8 Å from the nearest part of the defect", "neighbours_in_r²SCAN": "2 Hf at 1.96 Å", "Bader_charge_in_r²SCAN_e": -1.17, "against": "the line of O in the perfect crystal", "shift_eV": {"r²SCAN": -2.67, "HSE06": -2.7, "PBEsol": -2.52}, "agreement_between_methods": "The three methods agree on the sign. They span 0.18 eV, or 7% of their mean size.", "parts_in_r²SCAN_eV": {"initial_state": -2.0, "screening": -0.67}, "alignment_and_images_included_in_r²SCAN_eV": -0.65, "reference_sites_in_r²SCAN": [{"neighbours": "1 Si at 1.62 Å and 2 Hf at 2.12 to 2.26 Å", "Bader_charge_e": -1.48}]}, {"line": "Hf 4f", "atom": "Hf7", "which": "the Hf whose bonds the defect changes most, or one of several such, which is on or near a site of its own, 2.6 Å from the nearest part of the defect", "neighbours_in_r²SCAN": "8 O at 1.99 to 2.69 Å", "Bader_charge_in_r²SCAN_e": 2.69, "against": "the line of Hf in the perfect crystal", "shift_eV": {"r²SCAN": -1.57, "HSE06": -1.6, "PBEsol": -1.49}, "agreement_between_methods": "The three methods agree on the sign. They span 0.11 eV, or 7% of their mean size.", "parts_in_r²SCAN_eV": {"initial_state": -1.59, "screening": 0.02}, "alignment_and_images_included_in_r²SCAN_eV": -0.64, "reference_sites_in_r²SCAN": [{"neighbours": "8 O at 2.12 to 2.26 Å", "Bader_charge_e": 2.74}]}, {"line": "O 1s", "atom": "O2", "which": "of the O at and around the defect, the one with the largest initial-state shift, which is on or near a site of its own, 1.7 Å from the nearest part of the defect", "neighbours_in_r²SCAN": "2 Hf at 1.92 to 1.99 Å", "Bader_charge_in_r²SCAN_e": -1.19, "against": "the line of O in the perfect crystal", "shift_eV": {"r²SCAN": -3.05, "HSE06": -3.1, "PBEsol": -2.9}, "agreement_between_methods": "The three methods agree on the sign. They span 0.20 eV, or 7% of their mean size.", "parts_in_r²SCAN_eV": {"initial_state": -2.48, "screening": -0.57}, "alignment_and_images_included_in_r²SCAN_eV": -0.65, "reference_sites_in_r²SCAN": [{"neighbours": "1 Si at 1.62 Å and 2 Hf at 2.12 to 2.26 Å", "Bader_charge_e": -1.48}]}], "structure_in_r²SCAN": {"shape": "A 4-fold site of Si is empty. A 3-fold site of O is empty. The two empty sites are 1.62 Å apart.", "largest_force_eV_per_Å": 0.03, "triplet_above_the_closed_shell_at_this_structure_and_k_point_eV": 4.52, "nearest_and_most_shifted_atoms": {"columns": "atom, x, y and z (Å from the defect's middle), Bader charge (e), and initial-state shift (eV; Hf 4f, O 1s and Si 2p) from its own site in the perfect crystal, or for one of the defect's own atoms from its reference", "rows": ["O1 1.300 -0.554 -1.636 -1.19 -2.47", "O2 -1.309 -0.549 -1.638 -1.19 -2.48", "O3 -0.001 -1.805 0.768 -1.17 -2.00", "Hf4 0.001 2.845 0.947 +2.69 -0.03", "O5 0.002 1.437 2.663 -1.50 -0.13", "Hf6 -0.002 -0.798 2.447 +2.67 -1.01", "Hf7 -0.006 -0.603 -3.136 +2.69 -1.59", "O8 -1.193 2.647 -0.895 -1.48 -0.15", "O9 1.197 2.650 -0.896 -1.48 -0.16", "O10 2.063 -0.551 2.040 -1.48 -0.52", "O11 -2.069 -0.545 2.039 -1.48 -0.51", "O12 2.070 2.699 1.367 -1.48 -0.33", "O13 -2.071 2.703 1.373 -1.49 -0.32", "Si14 0.002 2.674 -2.009 +3.18 -0.38", "O15 -0.005 -2.721 -3.115 -1.49 -0.67", "O16 0.003 1.517 -3.124 -1.49 -0.62", "Hf17 3.173 -0.610 -2.050 +2.66 -1.36", "Hf18 -3.184 -0.612 -2.055 +2.67 -1.39", "O19 -2.076 -0.615 -3.986 -1.51 -1.05", "O20 0.004 0.655 -5.487 -1.49 -1.04"]}, "primitive_cell_Å": ["3.2906 3.2906 2.9854", "-3.2906 -3.2906 2.9854", "3.2906 -3.2906 -2.9854"], "supercell_matrix": [[3, 1, 1], [-1, 0, 2], [-2, -3, -2]], "nearest_image_Å": 13.7}, "run_times": ["r²SCAN relaxation in VASP, with core levels and a triplet's single point (178 atoms): 1,371 s on 16 vCPUs (AMD EPYC).", "r²SCAN relaxation of the perfect cell in VASP, with core levels (180 atoms): 632 s on 16 vCPUs (AMD EPYC).", "r²SCAN single point in VASP, and its Bader charges in critic2, 2 runs (178 to 180 atoms): 325 to 389 s each on 16 vCPUs (AMD EPYC, Intel Xeon).", "r²SCAN single points without a core hole and with each, in VASP, from a semilocal warm-up, 3 runs (178 to 180 atoms): 908 to 1,662 s each on 16 vCPUs (AMD EPYC).", "HSE06 single point without a core hole, in VASP, from a semilocal warm-up, 2 runs (178 to 180 atoms): 2,858 to 3,355 s each on 16 vCPUs (AMD EPYC).", "HSE06 single point with a core hole, in VASP, from a semilocal warm-up, 5 runs (178 to 180 atoms): 1,685 to 2,488 s each on 16 vCPUs (AMD EPYC).", "PBEsol single points without a core hole and with each, in VASP, from a semilocal warm-up, 3 runs (178 to 180 atoms): 298 to 551 s each on 16 vCPUs (AMD EPYC).", "PBEsol single point without a core hole, in VASP, from a semilocal warm-up (180 atoms): 259 s on 16 vCPUs (AMD EPYC)."]}